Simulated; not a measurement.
{"material": "In₀.₁₈₇₅Al₀.₆₈₇₅Ga₀.₁₂₅N/Al₀.₂₅Ga₀.₇₅N on GaN(10−10)", "family": "junctions of wurtzite nitrides and oxides", "design": {"substrate": "GaN", "face": "10-10", "first": "In0.1875Al0.6875Ga0.125N", "second": "Al0.25Ga0.75N"}, "junction": "In₀.₁₈₇₅Al₀.₆₈₇₅Ga₀.₁₂₅N/Al₀.₂₅Ga₀.₇₅N on GaN(10−10)", "substrate": "GaN", "face": "10-10", "method": "VASP. Each layer is strained to the substrate's lattice and relaxed in r²SCAN+rVV10. Its band edges are HSE06's, plus the shift that spin–orbit coupling gives the valence edge in r²SCAN. A superlattice of the two, relaxed in r²SCAN, lines them up. An alloy's conduction edge is the centre of its lowest unfolded valley.", "check_against_measurements": {"summary": "Against ten measured wurtzite junctions, all with GaN or ZnO as one side, changes in the barrier for holes were worse than predicting none. That comes from ScAlN on GaN, which missed a second-hand value (Jin et al., 2020, as quoted by Lonergan et al., 2026) by 0.79 eV. Our DFT code gives the same barrier within 0.01, and the cause is unchecked. Scandium was left out of these rules after that was seen. The other nine missed by 0.07 on average, where their measured barriers average only 0.11 and none is over 0.25, so they miss the bar too. Of four barriers for electrons, two came out at about half the measured value, and one at over twice it. Larger barriers are unchecked, and the gaps weren't scored.", "properties": {"barrier for electrons": {"bar": "missed, with only four measured junctions against the six needed, which were 0.18 eV off on barriers that average 0.33", "least_change_taken_as_resolved": "0.35 eV"}, "barrier for holes": {"bar": "missed, with an error in a change of 0.25 eV, or 0.09 without one junction with scandium, where predicting no change has 0.17 and the bar is half of that", "least_change_taken_as_resolved": "0.35 eV"}}, "failed": {"barrier for holes, counting one junction with scandium, which was then left out of the family": "an error in a change of 0.25 eV, against a bar of 0.09 and 0.17 for predicting no change"}}, "limits": "The atoms are at rest and the interfaces abrupt. Each layer is taken as coherent and uniform, whether or not it could be grown so. This method's gaps are mostly too small, by up to about 0.3 eV in cubic III–V compounds, 0.5 in cubic II–VI ones and 0.9 in ZnO, so it can close a narrow gap that is really open. An alloy's small cell can split its top valence bands without any strain, which lifts its valence edge. The small cell also mixes the valleys, so the conduction edge can lie 0.3 eV above the cell's lowest level, and is then uncertain by about 0.1. ", "definition": "A barrier is the step in energy that a carrier meets in passing from the first layer into the second, as the mean of the superlattice's two interfaces. For electrons it is the second layer's conduction edge less the first's, and for holes the first layer's valence edge less the second's.", "barriers_eV": {"HSE06": {"electrons": 0.072, "holes": -0.184}, "HSE06 with spin–orbit coupling": {"electrons": 0.072, "holes": -0.185}}, "alignment_as_calculated": "of type II, with electrons in the first layer and holes in the second, whose edges lie 3.55 eV apart, though its smaller barrier is near enough to zero for the method's error to change the type", "first_layer": {"material": "In0.1875Al0.6875Ga0.125N", "cell": "one special quasirandom structure of 32 atoms", "unstrained_a_by_Vegards_law_A": 3.194, "mean_strain_in_plane_percent": 0.25, "strain_along_growth_axis_percent": -0.16, "mean_tensile_stress_in_plane_GPa": 0.5, "mean_bond_lengths_A": {"Al–N": 1.909, "Ga–N": 1.961, "In–N": 2.101}, "band_gap_eV": {"HSE06": 3.732, "HSE06 with spin–orbit coupling": 3.734}, "HSE06_valleys_above_conduction_edge_eV": {"Γ": [0.0], "U": [1.77, 1.78, 1.79], "K": [2.27], "M": [2.67, 2.65, 2.66]}, "r2SCAN_splitting_of_top_two_valence_bands_by_strain_and_the_cells_low_symmetry_eV": 0.088, "structure_before_relaxing": {"cell_A": [[10.362, 0.0, 0.0], [0.0, 6.364, 0.0], [0.0, -3.182, 5.524]], "symbols": ["Al", "N", "In", "N", "In", "N", "Al", "N", "Al", "N", "Al", "N", "Al", "N", "Al", "N", "Al", "N", "Al", "N", "Ga", "N", "Al", "N", "In", "N", "Al", "N", "Ga", "N", "Al", "N"], "positions_A": [[1.295, 0.0, 1.841], [3.238, 0.0, 1.841], [3.886, 1.591, 0.921], [0.648, 1.591, 0.921], [1.295, -1.591, 4.603], [3.238, -1.591, 4.603], [3.886, 0.0, 3.683], [0.648, 0.0, 3.683], [1.295, 3.182, 1.841], [3.238, 3.182, 1.841], [3.886, 4.773, 0.921], [0.648, 4.773, 0.921], [1.295, 1.591, 4.603], [3.238, 1.591, 4.603], [3.886, 3.182, 3.683], [0.648, 3.182, 3.683], [6.476, 0.0, 1.841], [8.419, 0.0, 1.841], [9.067, 1.591, 0.921], [5.829, 1.591, 0.921], [6.476, -1.591, 4.603], [8.419, -1.591, 4.603], [9.067, 0.0, 3.683], [5.829, 0.0, 3.683], [6.476, 3.182, 1.841], [8.419, 3.182, 1.841], [9.067, 4.773, 0.921], [5.829, 4.773, 0.921], [6.476, 1.591, 4.603], [8.419, 1.591, 4.603], [9.067, 3.182, 3.683], [5.829, 3.182, 3.683]]}, "structure_after_relaxing": {"cell_A": [[10.362, 0.0, 0.0], [0.0, 6.364, 0.0], [0.0, -3.182, 5.523]], "symbols": ["Al", "N", "In", "N", "In", "N", "Al", "N", "Al", "N", "Al", "N", "Al", "N", "Al", "N", "Al", "N", "Al", "N", "Ga", "N", "Al", "N", "In", "N", "Al", "N", "Ga", "N", "Al", "N"], "positions_A": [[1.237, -0.007, 1.866], [3.129, -0.118, 1.937], [3.9, 1.577, 0.954], [0.616, 1.576, 1.063], [1.264, -1.575, 4.587], [3.372, -1.576, 4.463], [3.891, 0.009, 3.663], [0.553, 0.14, 3.612], [1.228, 3.182, 1.86], [3.15, 3.302, 1.921], [3.784, 4.791, 0.933], [0.67, 4.78, 0.904], [1.275, 1.582, 4.588], [3.216, 1.579, 4.598], [3.844, 3.175, 3.685], [0.609, 3.045, 3.631], [6.515, -0.021, 1.828], [8.437, -0.036, 1.837], [9.077, 1.563, 0.937], [6.014, 1.476, 0.883], [6.515, -1.6, 4.57], [8.526, -1.604, 4.588], [9.035, 0.017, 3.668], [5.833, 0.012, 3.621], [6.534, 3.241, 1.844], [8.652, 3.191, 1.838], [9.122, 4.78, 0.907], [5.7, 4.919, 0.889], [6.452, 1.602, 4.616], [8.444, 1.589, 4.617], [9.099, 3.149, 3.686], [5.735, 3.174, 3.776]]}}, "second_layer": {"material": "Al0.25Ga0.75N", "cell": "one special quasirandom structure of 32 atoms", "unstrained_a_by_Vegards_law_A": 3.162, "mean_strain_in_plane_percent": 0.83, "strain_along_growth_axis_percent": -0.52, "mean_tensile_stress_in_plane_GPa": 3.3, "mean_bond_lengths_A": {"Al–N": 1.901, "Ga–N": 1.952}, "band_gap_eV": {"HSE06": 3.619, "HSE06 with spin–orbit coupling": 3.62}, "HSE06_valleys_above_conduction_edge_eV": {"Γ": [0.0], "U": [1.88, 1.83, 1.87], "K": [2.56], "M": [2.9, 2.68, 2.88]}, "r2SCAN_splitting_of_top_two_valence_bands_by_strain_and_the_cells_low_symmetry_eV": 0.078, "structure_before_relaxing": {"cell_A": [[10.362, 0.0, 0.0], [0.0, 6.364, 0.0], [0.0, -3.182, 5.45]], "symbols": ["Al", "N", "Ga", "N", "Ga", "N", "Al", "N", "Ga", "N", "Ga", "N", "Ga", "N", "Ga", "N", "Ga", "N", "Ga", "N", "Ga", "N", "Ga", "N", "Al", "N", "Ga", "N", "Al", "N", "Ga", "N"], "positions_A": [[1.295, 0.0, 1.817], [3.238, 0.0, 1.817], [3.886, 1.591, 0.908], [0.648, 1.591, 0.908], [1.295, -1.591, 4.541], [3.238, -1.591, 4.541], [3.886, 0.0, 3.633], [0.648, 0.0, 3.633], [1.295, 3.182, 1.817], [3.238, 3.182, 1.817], [3.886, 4.773, 0.908], [0.648, 4.773, 0.908], [1.295, 1.591, 4.541], [3.238, 1.591, 4.541], [3.886, 3.182, 3.633], [0.648, 3.182, 3.633], [6.476, 0.0, 1.817], [8.419, 0.0, 1.817], [9.067, 1.591, 0.908], [5.829, 1.591, 0.908], [6.476, -1.591, 4.541], [8.419, -1.591, 4.541], [9.067, 0.0, 3.633], [5.829, 0.0, 3.633], [6.476, 3.182, 1.817], [8.419, 3.182, 1.817], [9.067, 4.773, 0.908], [5.829, 4.773, 0.908], [6.476, 1.591, 4.541], [8.419, 1.591, 4.541], [9.067, 3.182, 3.633], [5.829, 3.182, 3.633]]}, "structure_after_relaxing": {"cell_A": [[10.362, 0.0, 0.0], [0.0, 6.364, 0.0], [0.0, -3.182, 5.448]], "symbols": ["Al", "N", "Ga", "N", "Ga", "N", "Al", "N", "Ga", "N", "Ga", "N", "Ga", "N", "Ga", "N", "Ga", "N", "Ga", "N", "Ga", "N", "Ga", "N", "Al", "N", "Ga", "N", "Al", "N", "Ga", "N"], "positions_A": [[1.299, -0.002, 1.817], [3.214, -0.004, 1.849], [3.884, 1.586, 0.914], [0.673, 1.555, 0.934], [1.302, -1.59, 4.536], [3.271, -1.56, 4.512], [3.881, 0.002, 3.628], [0.667, 0.002, 3.599], [1.292, 3.184, 1.814], [3.243, 3.184, 1.812], [3.894, 4.776, 0.911], [0.664, 4.809, 0.931], [1.304, 1.589, 4.538], [3.265, 1.558, 4.515], [3.906, 3.179, 3.634], [0.641, 3.179, 3.64], [6.465, 0.0, 1.82], [8.416, 0.0, 1.811], [9.066, 1.593, 0.913], [5.843, 1.625, 0.935], [6.463, -1.582, 4.536], [8.422, -1.586, 4.534], [9.067, 0.007, 3.634], [5.787, 0.037, 3.655], [6.47, 3.184, 1.815], [8.374, 3.182, 1.806], [9.056, 4.771, 0.906], [5.864, 4.74, 0.897], [6.456, 1.585, 4.538], [8.363, 1.585, 4.534], [9.044, 3.175, 3.633], [5.874, 3.148, 3.619]]}}, "superlattice_before_relaxing": {"cell_A": [[10.362, 0.0, 0.0], [0.0, 6.364, 0.0], [0.0, 0.0, 21.943]], "symbols": ["Al", "N", "In", "N", "In", "N", "Al", "N", "Al", "N", "Al", "N", "Al", "N", "Al", "N", "Al", "N", "Al", "N", "Ga", "N", "Al", "N", "In", "N", "Al", "N", "Ga", "N", "Al", "N", "Al", "N", "In", "N", "In", "N", "Al", "N", "Al", "N", "Al", "N", "Al", "N", "Al", "N", "Al", "N", "Al", "N", "Ga", "N", "Al", "N", "In", "N", "Al", "N", "Ga", "N", "Al", "N", "Al", "N", "Ga", "N", "Ga", "N", "Al", "N", "Ga", "N", "Ga", "N", "Ga", "N", "Ga", "N", "Ga", "N", "Ga", "N", "Ga", "N", "Ga", "N", "Al", "N", "Ga", "N", "Al", "N", "Ga", "N", "Al", "N", "Ga", "N", "Ga", "N", "Al", "N", "Ga", "N", "Ga", "N", "Ga", "N", "Ga", "N", "Ga", "N", "Ga", "N", "Ga", "N", "Ga", "N", "Al", "N", "Ga", "N", "Al", "N", "Ga", "N"], "positions_A": [[1.237, 6.357, 1.866], [3.129, 6.246, 1.937], [3.9, 1.577, 0.954], [0.616, 1.576, 1.063], [1.264, 4.789, 4.587], [3.372, 4.788, 4.463], [3.891, 0.009, 3.663], [0.553, 0.14, 3.612], [1.228, 3.182, 1.86], [3.15, 3.302, 1.921], [3.784, 4.791, 0.933], [0.67, 4.78, 0.904], [1.275, 1.582, 4.588], [3.216, 1.579, 4.598], [3.844, 3.175, 3.685], [0.609, 3.045, 3.631], [6.515, 6.343, 1.828], [8.437, 6.328, 1.837], [9.077, 1.563, 0.937], [6.014, 1.476, 0.883], [6.515, 4.764, 4.57], [8.526, 4.76, 4.588], [9.035, 0.017, 3.668], [5.833, 0.012, 3.621], [6.534, 3.241, 1.844], [8.652, 3.191, 1.838], [9.122, 4.78, 0.907], [5.7, 4.919, 0.889], [6.452, 1.602, 4.616], [8.444, 1.589, 4.617], [9.099, 3.149, 3.686], [5.735, 3.174, 3.776], [1.237, 3.175, 7.389], [3.129, 3.064, 7.46], [3.9, 4.759, 6.478], [0.616, 4.758, 6.586], [1.264, 1.607, 10.11], [3.372, 1.606, 9.986], [3.891, 3.191, 9.186], [0.553, 3.322, 9.135], [1.228, 0.0, 7.383], [3.15, 0.12, 7.444], [3.784, 1.609, 6.456], [0.67, 1.598, 6.427], [1.275, 4.764, 10.111], [3.216, 4.761, 10.121], [3.844, 6.357, 9.208], [0.609, 6.227, 9.154], [6.515, 3.161, 7.351], [8.437, 3.146, 7.36], [9.077, 4.745, 6.46], [6.014, 4.658, 6.406], [6.515, 1.582, 10.093], [8.526, 1.578, 10.112], [9.035, 3.199, 9.192], [5.833, 3.194, 9.144], [6.534, 0.059, 7.367], [8.652, 0.009, 7.361], [9.122, 1.598, 6.43], [5.7, 1.737, 6.412], [6.452, 4.784, 10.14], [8.444, 4.771, 10.14], [9.099, 6.331, 9.209], [5.735, 6.356, 9.299], [1.299, 6.362, 12.864], [3.214, 6.36, 12.895], [3.884, 1.586, 11.96], [0.673, 1.555, 11.98], [1.302, 4.774, 15.583], [3.271, 4.804, 15.559], [3.881, 0.002, 14.674], [0.667, 0.002, 14.646], [1.292, 3.184, 12.86], [3.243, 3.184, 12.859], [3.894, 4.776, 11.958], [0.664, 4.809, 11.978], [1.304, 1.589, 15.585], [3.265, 1.558, 15.562], [3.906, 3.179, 14.68], [0.641, 3.179, 14.686], [6.465, 0.0, 12.866], [8.416, 0.0, 12.858], [9.066, 1.593, 11.96], [5.843, 1.625, 11.982], [6.463, 4.782, 15.582], [8.422, 4.778, 15.58], [9.067, 0.007, 14.681], [5.787, 0.037, 14.701], [6.47, 3.184, 12.861], [8.374, 3.182, 12.853], [9.056, 4.771, 11.952], [5.864, 4.74, 11.943], [6.456, 1.585, 15.584], [8.363, 1.585, 15.581], [9.044, 3.175, 14.679], [5.874, 3.148, 14.665], [1.299, 3.18, 18.312], [3.214, 3.178, 18.344], [3.884, 4.768, 17.409], [0.673, 4.737, 17.428], [1.302, 1.592, 21.031], [3.271, 1.622, 21.007], [3.881, 3.184, 20.122], [0.667, 3.184, 20.094], [1.292, 0.002, 18.308], [3.243, 0.002, 18.307], [3.894, 1.594, 17.406], [0.664, 1.627, 17.426], [1.304, 4.771, 21.033], [3.265, 4.74, 21.01], [3.906, 6.361, 20.129], [0.641, 6.361, 20.135], [6.465, 3.182, 18.315], [8.416, 3.182, 18.306], [9.066, 4.775, 17.408], [5.843, 4.807, 17.43], [6.463, 1.6, 21.03], [8.422, 1.596, 21.028], [9.067, 3.189, 20.129], [5.787, 3.219, 20.149], [6.47, 0.002, 18.31], [8.374, 6.364, 18.301], [9.056, 1.589, 17.4], [5.864, 1.558, 17.391], [6.456, 4.767, 21.032], [8.363, 4.767, 21.029], [9.044, 6.357, 20.127], [5.874, 6.33, 20.113]]}, "superlattice_after_relaxing": {"cell_A": [[10.362, 0.0, 0.0], [0.0, 6.364, 0.0], [0.0, 0.0, 21.943]], "symbols": ["Al", "N", "In", "N", "In", "N", "Al", "N", "Al", "N", "Al", "N", "Al", "N", "Al", "N", "Al", "N", "Al", "N", "Ga", "N", "Al", "N", "In", "N", "Al", "N", "Ga", "N", "Al", "N", "Al", "N", "In", "N", "In", "N", "Al", "N", "Al", "N", "Al", "N", "Al", "N", "Al", "N", "Al", "N", "Al", "N", "Ga", "N", "Al", "N", "In", "N", "Al", "N", "Ga", "N", "Al", "N", "Al", "N", "Ga", "N", "Ga", "N", "Al", "N", "Ga", "N", "Ga", "N", "Ga", "N", "Ga", "N", "Ga", "N", "Ga", "N", "Ga", "N", "Ga", "N", "Al", "N", "Ga", "N", "Al", "N", "Ga", "N", "Al", "N", "Ga", "N", "Ga", "N", "Al", "N", "Ga", "N", "Ga", "N", "Ga", "N", "Ga", "N", "Ga", "N", "Ga", "N", "Ga", "N", "Ga", "N", "Al", "N", "Ga", "N", "Al", "N", "Ga", "N"], "positions_A": [[1.248, 6.376, 1.849], [3.136, 6.249, 1.945], [3.841, 1.584, 0.92], [0.679, 1.585, 0.934], [1.266, 4.793, 4.561], [3.378, 4.79, 4.479], [3.898, 0.013, 3.671], [0.56, 0.16, 3.595], [1.241, 3.179, 1.845], [3.161, 3.309, 1.934], [3.826, 4.796, 0.97], [0.637, 4.786, 0.983], [1.284, 1.586, 4.585], [3.225, 1.582, 4.606], [3.856, 3.176, 3.694], [0.614, 3.035, 3.615], [6.51, 6.347, 1.826], [8.438, 6.351, 1.859], [9.112, 1.569, 0.958], [5.949, 1.453, 0.87], [6.518, 4.767, 4.574], [8.536, 4.764, 4.585], [9.039, 0.026, 3.674], [5.836, 0.01, 3.621], [6.526, 3.217, 1.815], [8.65, 3.177, 1.862], [9.099, 4.785, 0.962], [5.736, 4.926, 0.849], [6.458, 1.6, 4.614], [8.447, 1.591, 4.615], [9.101, 3.147, 3.693], [5.749, 3.176, 3.766], [1.241, 3.167, 7.38], [3.13, 3.042, 7.477], [3.894, 4.756, 6.503], [0.631, 4.759, 6.576], [1.297, 1.604, 10.13], [3.42, 1.602, 10.122], [3.896, 3.166, 9.201], [0.557, 3.3, 9.129], [1.236, 0.008, 7.376], [3.16, 0.135, 7.468], [3.796, 1.606, 6.459], [0.673, 1.597, 6.416], [1.276, 4.765, 10.071], [3.21, 4.756, 10.05], [3.852, 6.371, 9.237], [0.61, 6.246, 9.143], [6.519, 3.157, 7.342], [8.443, 3.147, 7.326], [9.084, 4.749, 6.445], [6.01, 4.663, 6.414], [6.465, 1.607, 10.14], [8.47, 1.581, 10.031], [9.034, 3.19, 9.144], [5.822, 3.184, 9.125], [6.529, 0.055, 7.406], [8.65, 0.011, 7.332], [9.122, 1.597, 6.413], [5.71, 1.725, 6.414], [6.468, 4.743, 10.139], [8.433, 4.771, 10.028], [9.097, 6.342, 9.169], [5.736, 6.348, 9.36], [1.292, 6.344, 12.881], [3.212, 6.36, 12.887], [3.926, 1.585, 11.978], [0.61, 1.552, 12.121], [1.301, 4.773, 15.603], [3.269, 4.803, 15.544], [3.878, 0.0, 14.667], [0.664, -0.016, 14.661], [1.284, 3.199, 12.877], [3.238, 3.182, 12.846], [3.863, 4.774, 11.919], [0.698, 4.81, 11.898], [1.297, 1.587, 15.585], [3.262, 1.558, 15.555], [3.902, 3.179, 14.67], [0.639, 3.192, 14.702], [6.464, -0.01, 12.868], [8.412, -0.019, 12.831], [9.031, 1.591, 11.936], [5.886, 1.638, 11.999], [6.463, 4.78, 15.58], [8.42, 4.777, 15.584], [9.066, 0.001, 14.669], [5.786, 0.038, 14.702], [6.478, 3.188, 12.882], [8.377, 3.199, 12.828], [9.075, 4.77, 11.894], [5.834, 4.72, 11.987], [6.456, 1.586, 15.585], [8.366, 1.584, 15.58], [9.045, 3.178, 14.67], [5.873, 3.145, 14.673], [1.296, 3.188, 18.32], [3.214, 3.199, 18.327], [3.886, 4.771, 17.386], [0.666, 4.737, 17.439], [1.264, 1.595, 21.01], [3.211, 1.624, 20.855], [3.873, 3.206, 20.106], [0.655, 3.205, 20.099], [1.287, -0.003, 18.318], [3.237, -0.011, 18.287], [3.887, 1.596, 17.406], [0.664, 1.628, 17.436], [1.301, 4.77, 21.074], [3.272, 4.739, 21.083], [3.899, 6.341, 20.106], [0.631, 6.342, 20.146], [6.461, 3.186, 18.321], [8.413, 3.184, 18.341], [9.062, 4.773, 17.421], [5.845, 4.804, 17.422], [6.507, 1.573, 20.99], [8.471, 1.594, 21.111], [9.06, 3.2, 20.177], [5.792, 3.222, 20.169], [6.471, 0.001, 18.288], [8.375, 6.363, 18.327], [9.055, 1.592, 17.416], [5.862, 1.563, 17.389], [6.435, 4.802, 21.038], [8.361, 4.768, 21.141], [9.037, 6.346, 20.167], [5.874, 6.33, 20.068]]}, "run_times": ["r²SCAN+rVV10 relaxation of a strained layer in VASP, 2 runs (32 atoms): 1,181 to 1,299 s each on 16 vCPUs (AMD EPYC, Intel Xeon).", "r²SCAN and HSE06 levels of a strained layer in VASP, 2 runs (32 atoms): 1,701 to 2,229 s each on 16 vCPUs (AMD EPYC, Intel Xeon).", "r²SCAN levels of a strained layer, without and with spin–orbit coupling, in VASP, 2 runs (32 atoms): 593 to 929 s each on 16 vCPUs (AMD EPYC).", "r²SCAN relaxation of the superlattice in VASP (128 atoms): 2,635 s on 60 vCPUs (Intel Xeon)."]}